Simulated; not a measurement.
{"formula": "Pr2Ni2Sn", "space_group": "Immm", "property": "electron–phonon coupling and superconductivity", "method": {"name": "Harmonic phonons and their coupling to the electrons by linear response in r²SCAN, without spin–orbit coupling, and then the isotropic Eliashberg equations, with an assumed μ* of 0.13, the conventional value (arXiv:cond-mat/9604124), which we take at the phonons' root mean square energy", "program": "our DFT code", "known_error": "In our tests on 39 superconductors it gave 0.3 to 5.5 times the measured transition temperature, and typically 1.3 times, on 20 its λ was typically 1.5 times the value inferred from experiment, and a few metals that hardly superconduct, or don't, got transitions of up to 12 K, but no crystal in those tests has 4f moments."}, "notes": ["The mesh of phonons stands for a supercell 12 Å wide. The electrons' smearing of 0.4 eV, with which the phonons were calculated, can hide a weak charge-density wave. For the sums over the Fermi surface, the phonons and their coupling were interpolated onto a much denser mesh.", "Spin fluctuations are left out, and if they are strong here they would lower the transition, or remove it. The 4f moments of Pr, which would break the pairs and could remove any transition, are left out.", "In our test, V and two compounds of Ni got three to five times their measured transitions, and other crystals that are rich in V, Cr or Ni may too.", "Our own script gets the gap at 0 K, which is Δ and not 2Δ, from the isotropic transition by Mitrović's fit, the coherence length from that gap, and the penetration depth from λ and the plasma energy, as means over directions for a crystal without defects.", "The remaining notes are on the crystal's structure and ground state.", "Pr is calculated as trivalent, with its 4f electrons held in the core, so their moment and levels are left out. Its PAW file is pslibrary's, regenerated with an added f projector that was set by agreement with VASP.", "The ground state's values with spin–orbit coupling are our DFT code's without it, plus the changes that VASP finds in r²SCAN, since our DFT code can't add it with our PAW files that hold 4f electrons in the core."], "caution": "Some of these results are doubtful; see the notes after them.", "values": {"electron_phonon_coupling_lambda": 0.48, "lambda_by_the_element_that_moves": {"Pr": 0.22, "Ni": 0.18, "Sn": 0.08}, "three_lowest_branches_share_of_lambda_percent": 46, "most_strongly_coupled_share_of_the_zone_that_gives_half_of_lambda_percent": 36, "superconducting_temperature_without_4f_moments_K": 0.53, "superconducting_temperature_at_other_mu_star_without_4f_moments_K": {"0.10": 0.96, "0.16": 0.25}, "superconducting_temperature_anisotropic_without_4f_moments_K": 0.69, "superconducting_temperature_by_mcmillans_formula_without_4f_moments_K": 0.62, "superconducting_temperature_by_allen_and_dynes_formula_without_4f_moments_K": 0.63, "superconducting_gap_without_4f_moments_meV": 0.08, "london_penetration_depth_without_4f_moments_nm": 75, "coherence_length_without_4f_moments_nm": 680, "sommerfeld_coefficient_with_phonon_enhancement_mJ_per_K2_per_mol_of_formula_units": 10, "states_of_both_spins_at_fermi_level_per_eV_per_atom": 0.57, "plasma_energy_eV": 3.2, "root_mean_square_fermi_speed_1e6_m_per_s": 0.39, "coupling_weighted_logarithmic_mean_phonon_energy_meV": 9.3, "coupling_weighted_root_mean_square_phonon_energy_meV": 12, "lambda_times_mean_square_phonon_energy_meV2": 64, "phonon_energy_below_which_half_of_lambda_lies_meV": 9.7, "highest_phonon_energy_meV": 22}, "structure": {"cell": {"a": 4.351, "b": 5.735, "c": 8.731}, "sites": [["Pr", "4i", 0, 0, 0.2983], ["Ni", "4g", 0, 0.2895, 0], ["Sn", "2b", 0, 0.5, 0.5]], "relaxed_in": "r²SCAN", "starting_structure": "a calculated one from the Materials Project"}, "ground_state": {"method": "r²SCAN", "program": "our DFT code", "energy_above_hull_meV_per_atom": 48, "magnetic_order_without_4f_moments": "none"}, "notes_on_the_results": {"notes": ["The density of states is averaged over much less than 0.1 eV, and a mean over that range differs from it.", "The anisotropic transition temperature is from equations that let the gap vary over the Fermi surface, and follow the density of states away from the Fermi level. At a quarter of that temperature, the middle 90% of the states at the Fermi level have gaps of 0.049 to 0.135 meV, a spread of 97% of their mean. With a transition under 1 K, that spread is unsure, and isn't among the values.", "With an eighth of the points on the mesh for the Fermi surface, λ comes out within 1%, and the transition within 0.1 K. The full mesh's density of states is within 3% of the converged one. The phonons' own mesh wasn't refined. At q = (0, 0.5, 0.5) and q = (0.5, 0, 0.5) in the reciprocal axes of the cell that is given, where a distortion would double the primitive cell, the phonons are merely interpolated, so an instability there could be missed."]}, "run_times": {"this_property": ["Our DFT code, r²SCAN single point, 2 runs (5 atoms): 6 s (96 k-points) and 17 s (864 k-points) on 4 vCPUs (AMD EPYC).", "Our DFT code, r²SCAN relaxation (5 atoms, 432 k-points, 2 steps): 16 s on 4 vCPUs (Intel Xeon).", "Our DFT code, r²SCAN DFPT electron–phonon coupling with its ground state, Boltzmann resistivity and Eliashberg equations (5 atoms, 432 k-points, 16-point q-mesh, 8,192-point fine k- and q-mesh): 76 min on 60 vCPUs (Intel Xeon).", "Together these used 76 vCPU-hours."]}}